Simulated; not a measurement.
{"formula": "Ca2CoReO6", "space_group": "P2_1/c", "property": "dielectric response", "method": {"name": "PBEsol+U (U = 3.32 eV on Co and 2.5 eV on Re) perturbation theory, at 0 K, in its magnetic order", "program": "dft", "known_error": "In our tests of PBEsol on magnetic insulators, nearly all with a U, the electronic permittivity was typically 17% above the measured one (17 crystals, whose mean errors ran from 5 to 40%), and the static one typically 15% off, mostly too high, and at worst by about 43% (19, many measured at room temperature), but no tested crystal had a moment on a 4d or 5d metal."}, "notes": ["The indices and the reflectance, at normal incidence, hold well below the gap and above the vibrations, and the polarisability is by Clausius and Mossotti's relation. A single permittivity is a mean over directions, and the single index and the reflectance follow from the mean electronic permittivity. The principal indices are listed lowest first, and the birefringence is their spread.", "Tensors have x along a and y in the plane of a and b, and a Born tensor is that of the atom at its site's listed position, with a row for each direction of the field. An element's sites are numbered in the structure's order.", "The listed frequencies are harmonic, at Γ and transverse, with each degenerate set given once. Stability away from Γ wasn't calculated.", "The values leave out spin–orbit coupling.", "The remaining notes are on the crystal's structure and ground state.", "The magnetic orders were compared without spin–orbit coupling, which is strong on Re, and can change which is lowest.", "r²SCAN+U can choose the wrong magnetic order, or give one to a crystal that really has none."], "caution": "Some of these results are doubtful; see the notes after them.", "values": {"static_permittivity": 22.1, "electronic_permittivity": 8.36, "ionic_permittivity": 13.8, "refractive_index": 2.89, "principal_refractive_indices": [2.711, 2.966, 2.989], "birefringence": 0.278, "reflectance_below_the_gap": 0.236, "electronic_polarisability_Å3_per_formula_unit": 19.3, "static_permittivity_tensor": [[22.6, 0, 1.9], [0, 20.1, 0], [1.9, 0, 23.7]], "electronic_permittivity_tensor": [[7.49, 0, 0.43], [0, 8.93, 0], [0.43, 0, 8.65]], "born_charges_e": [{"site": "Ca", "mean": 2.5, "tensor": [[2.62, 0.26, 0.13], [0.12, 2.52, 0.04], [-0.06, 0.23, 2.37]]}, {"site": "Co", "mean": 2.55, "tensor": [[2.49, -0.19, -0.26], [-0.33, 2.3, 0.21], [0.75, -0.03, 2.88]]}, {"site": "Re", "mean": 7.22, "tensor": [[7.41, -0.2, 0.61], [-0.57, 7.37, -0.28], [0.13, -0.27, 6.87]]}, {"site": "O1", "mean": -2.51, "tensor": [[-3.34, 1.0, -0.39], [1.21, -2.45, 0.36], [-0.23, 0.13, -1.74]]}, {"site": "O2", "mean": -2.43, "tensor": [[-2.41, -1.18, -0.44], [-1.04, -3.36, -0.56], [-0.49, -0.42, -1.52]]}, {"site": "O3", "mean": -2.45, "tensor": [[-1.82, 0.1, 0.54], [0.31, -1.54, 0.32], [0.34, 0.36, -3.99]]}], "infrared_active_frequencies_cm-1": [92, 103, 130, 142, 155, 162, 175, 194, 196, 196, 211, 220, 226, 238, 250, 268, 284, 297, 317, 321, 332, 340, 369, 381, 411, 429, 442, 570, 575, 587, 600, 628, 630], "permittivity_that_each_adds": [0.01, 0.22, 0.01, 0.03, 0.05, 0.02, 1.57, 0.16, 0.08, 2.43, 0.15, 0.07, 0.87, 0.63, 0.27, 0.78, 0.0, 0.22, 0.82, 0.02, 0.7, 0.75, 1.07, 0.59, 0.25, 0.07, 0.1, 0.2, 0.43, 0.64, 0.05, 0.14, 0.36], "other_optical_frequencies_cm-1": [153, 163, 166, 187, 190, 208, 214, 241, 252, 255, 283, 303, 348, 371, 400, 431, 437, 454, 514, 541, 599, 677, 736, 769], "highest_polar_longitudinal_frequency_cm-1": 706}, "structure": {"cell": {"a": 5.348, "b": 5.614, "c": 9.379, "beta": 124.89}, "sites": [["Ca", "4e", 0.2372, 0.0585, 0.7494], ["Co", "2a", 0, 0, 0], ["Re", "2d", 0.5, 0, 0.5], ["O", "4e", 0.1729, 0.1859, 0.4581], ["O", "4e", 0.2601, 0.7125, 0.4469], ["O", "4e", 0.3497, 0.0337, 0.2577]], "relaxed_in": "r²SCAN+U (U = 2.3 eV on Co)", "starting_structure": "a calculated one from the Open Quantum Materials Database"}, "ground_state": {"method": "r²SCAN+U", "program": "dft", "energy_above_hull_meV_per_atom": 0, "magnetic_order": "ferrimagnetic"}, "notes_on_the_results": {"notes": ["In r²SCAN+U the gap is under 0.3 eV, so the crystal was relaxed again in PBEsol+U, with a U of 3.32 eV on Co and 2.5 eV on Re. These results are for that crystal, and the structure that is given is the one from which it began. The new cell is 1.3% smaller, and its gap on the k-mesh is 0.25 eV.", "The least direct gap is only 0.40 eV in PBEsol+U, whose gaps are usually too narrow, so the electronic permittivity and the figures that grow with it may be too large. In our tests r²SCAN's ε∞ was 7% above measurement in GaAs, but 29% in Cu₂O, whose band edge has d states.", "Of the 13.8 that the ions add to the mean permittivity, 2.43 comes from the vibration at 196 cm⁻¹ (kinetic energy 33% Co, 26% Ca, 24% O and 17% Re) and 1.57 from that at 175 cm⁻¹ (67% Ca, 19% O and 10% Re). The lowest vibration that adds 0.1 or more is at 103 cm⁻¹ (67% Re, 15% O and 12% Ca), and adds 0.22. The polar vibrations' mean frequency, weighted by what each adds and taken over inverse squares, is 240 cm⁻¹.", "The lowest optical vibration's kinetic energy is 62% Re, 18% O and 16% Ca, and the highest one's 100% O.", "With so narrow a gap the electronic permittivity can be far off.", "The structure's symmetry forbids piezoelectricity.", "A separate calculation in HSE06, on the structure that is given, gave a mean electronic permittivity of 5.12. HSE06 was usually the nearer to measurement in our tests on magnets, so this record's electronic permittivity and indices may be too high by more than its known error says. But with so narrow a gap HSE06's can be far off too.", "The remaining notes are on the crystal's structure and ground state.", "The lowest calculated mixture of competing phases rests on the fitted energy of Co, with which that metal's compounds are usually off by 0.1 eV for each of its atoms, and seldom by over 0.3. Alloys and other metal-rich compounds of Co are left out in r²SCAN+U, and one of them might lower the mixture.", "The crystal has moments on Re, which has no U, and in our tests on such compounds so narrow a gap in r²SCAN+U was typically a seventh of HSE06's."]}, "run_times": {"this_property": ["PBEsol+U single point, 4 runs (20 atoms, spin-polarised): from 9 s (24 k-points, light settings) to 38 s (36 k-points) on 4 vCPUs (Intel Xeon), summing to 85 s.", "PBEsol+U single point, 2 runs (20 atoms, spin-polarised): 27 s (180 k-points) and 30 s (192 k-points) on 16 vCPUs (Intel Xeon).", "PBEsol+U search for the lowest filling of the orbitals, 2 runs (20 atoms, 12 k-points, spin-polarised, light settings): 10 s to 2.6 min each on 4 vCPUs (Intel Xeon).", "PBEsol+U relaxation (20 atoms, 90 k-points, spin-polarised, 7 steps): 17 s on 16 vCPUs (AMD EPYC).", "PBEsol+U single point with band energies, 3 runs (20 atoms, 180 k-points, spin-polarised): from 22 s (bands at 17 k-points) to 46 s (bands at 166 k-points) on 16 vCPUs (Intel Xeon), summing to 92 s.", "PBEsol+U DFPT Γ-point phonons, permittivity and Born charges with their ground state (20 atoms, 180 k-points, 720-point k-mesh for the field's response in a reduced basis, spin-polarised): 35 min on 32 vCPUs (Intel Xeon).", "Together these used 20 vCPU-hours."]}}